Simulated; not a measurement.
{"formula": "Cs4Ce3YS8", "space_group": "R-3m", "property": "effective masses", "method": {"name": "r²SCAN+rVV10 without spin–orbit coupling or phonons, as the bare bands' conductivity masses, averaged over each edge's carriers at 300 K", "program": "The DFT code and BoltzTraP2 26.3.1", "known_error": "We have no test on magnets or on bands as narrow as its holes', whose masses depend strongly on the functional, and whose real carriers often hop as small polarons."}, "notes": ["A carrier's mass is the harmonic mean over directions.", "The distance to the next band is the least at one k-point, among the states within 0.1 eV of the edge.", "The masses are averaged over magnetic domains.", "A density-of-states mass is that of one band with both spins which would hold as many carriers.", "The moments are held in their order, which a real crystal may have lost at 300 K. Another order, even of nearly the same energy, can halve or double a heavy mass.", "Values are capped at 50 mₑ. A heavier mass is only rough, and the interpolation's noise can make it far too light.", "The calculated cell is nearly 4 copies of a smaller one. That folds the bands, so the next band can be the same one, brought from another wavevector.", "The remaining notes are on the crystal's structure and ground state.", "r²SCAN leaves the 4f electron of trivalent Ce at the Fermi level, which can make an insulator a metal. A partly filled 4f shell has several states in r²SCAN, and a calculation can end in one that is up to 0.1 eV per atom above the lowest.", "Beside the open 4f shell of trivalent Ce, Eu or Yb, the gap in r²SCAN+rVV10 usually opens at the 4f levels, and was 4 to 8 times too narrow in our tests on five oxides.", "r²SCAN+rVV10 can choose the wrong magnetic order, or give one to a crystal that really has none."], "caution": "Some of these results are doubtful; see the notes after them.", "structure": {"cell": {"a": 8.417, "c": 24.092}, "sites": [["Cs", "3a", 0, 0, 0], ["Cs", "9e", 0.5, 0, 0], ["Ce", "9d", 0.5, 0, 0.5], ["Y", "3b", 0, 0, 0.5], ["S", "6c", 0, 0, 0.2295], ["S", "18h", 0.1621, 0.8379, 0.562]], "relaxed_in": "r²SCAN+rVV10", "starting_structure": "a calculated one from the Alexandria database"}, "values": {"electron_mass_mₑ": 0.66, "electron_masses_by_direction_mₑ": {"in the ab plane": 0.64, "along c": 0.68}, "electron_density_of_states_mass_mₑ": 0.87, "effective_density_of_conduction_states_at_300_K_per_cm3": 2e+19, "distance_to_the_next_conduction_band_of_its_spin_eV": 0.0, "distance_to_the_conduction_bottom_of_the_other_spin_eV": 0.03, "hole_mass_mₑ": "over 50", "hole_masses_by_direction_mₑ": {"in the ab plane": "over 50", "along c": "over 50"}, "hole_density_of_states_mass_mₑ": 17, "effective_density_of_valence_states_at_300_K_per_cm3": 1.7e+21, "distance_to_the_next_valence_band_of_its_spin_eV": 0.0, "distance_to_the_valence_top_of_the_other_spin_eV": 0.03}, "ground_state": {"method": "r²SCAN+rVV10", "program": "dft", "energy_above_hull_meV_per_atom": 7, "magnetic_order": "ferrimagnetic", "kind_of_order_is_decided_in_this_method": false}, "notes_on_the_results": {"notes": ["Two bands of one spin meet at the conduction bottom, to within 5 meV.", "Holes: 61 mₑ in the ab plane and 740 along c, with a harmonic mean of 88. Their density-of-states mass, that of one band with both spins which would hold as many carriers as all their valleys do, is 16.9 mₑ. At the edge's own wavevector, the next band of its spin lies 0.06 eV lower. Among the states within 0.1 eV of the edge, that vertical distance falls to zero. The other spin's edge lies about 0.03 eV lower.", "The gap of these bands, 0.63 eV, is well under HSE06's, 2.81, so their edges may be other states than the real ones, or have other shapes.", "The conduction band may be cerium's 4f, which r²SCAN misplaces.", "A check of the slopes at some points suggests that the interpolation makes the holes about 9% too heavy.", "The remaining notes are on the crystal's structure and ground state.", "The magnetic order is undecided, since the lowest states are too close to rank with confidence.", "The magnetic order is in doubt, since the runs that ranked the orders may have filled the orbitals differently."]}, "run_times": {"this_property": ["r²SCAN+rVV10 single point with band energies, 7 runs (16 atoms, 128 k-points, spin-polarised): from 1.8 min (bands at 1 k-point) to 4.4 min (bands at 320 k-points) on 16 vCPUs, summing to 20 min.", "BoltzTraP2, band interpolation and Boltzmann transport (16 atoms, 13 bands, 447 irreducible k-points): 14 s on 4 vCPUs (AMD EPYC).", "Together these used 5.4 vCPU-hours."]}}